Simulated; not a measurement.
{"formula": "Zr3SbSe8", "space_group": "R-3m", "property": "Mössbauer parameters", "of": {"nucleus": "121Sb"}, "method": {"name": "r²SCAN+rVV10", "program": "dft", "known_error": "In our tests its isomer shifts missed 16 measured ones by 0.5 mm/s on average, and its quadrupole couplings missed 83 measured ones of various elements, three of them Sb's, by 10% in the median."}, "notes": ["The parameters are for atoms at rest. Velocities are for the γ ray of 37.13 keV. The coupling is eQVzz, for the ground level's tabulated quadrupole moment Q of −543 mb (Stone, IAEA, INDC(NDS)-0833, 2021).", "The isomer shift is against InSb, from the density at the nucleus by a straight line that is fitted to the measured shifts of 16 sites. In our tests that line put InSb itself at +0.47 mm/s, and not at zero. How well it ranks similar crystals hasn't been tested.", "Spin–orbit coupling is left out, which can move the gradients at and beside Sb. In our tests it moved some heavy elements' by next to nothing, and Bi's in Bi₂Se₃ by over half."], "structure": {"cell": {"a": 7.674, "c": 18.821}, "sites": [["Zr", "9d", 0.5, 0, 0.5], ["Sb", "3b", 0, 0, 0.5], ["Se", "6c", 0, 0, 0.249], ["Se", "18h", 0.1642, 0.8358, 0.0836]], "relaxed_in": "r²SCAN+rVV10", "starting_structure": "a calculated one from the Alexandria database"}, "values": {"sites": {"Sb": {"isomer_shift_mm_per_s": -3.13, "quadrupole_coupling_mm_per_s": 2.11, "Vzz_1e21_V_per_m2": -4.8, "asymmetry": 0.01, "Vzz_axis": "along c"}}}, "ground_state": {"method": "r²SCAN+rVV10", "program": "dft", "energy_above_hull_meV_per_atom": 51, "magnetic_order": "none"}, "notes_on_the_results": {"notes": ["By Löwdin's projections, Sb's valence shell holds 1.70 s and 2.48 p electrons, of which the p orbital along the axis of Vzz holds 0.84 electrons, and the two across it 0.82 each on average. These counts move charge from anions to cations, so they compare only between sites with like neighbours, and to about 0.03 electron. In our tests an imbalance of under 0.2 electron followed the gradient poorly. In a few test crystals an s electron was worth about −19 mm/s of shift, and a p electron +1.", "The remaining notes are on the crystal's structure and ground state.", "The crystal's relaxation began in space group C2/m with 12 atoms in the primitive cell, and ended within 0.03 Å of the higher symmetry of space group R-3m.", "The ground state's Fermi level lies about 0.3 eV below a gap of about 0.5 eV, with 1 hole between them for every 12 atoms."]}, "run_times": {"this_property": ["r²SCAN+rVV10 single point with electric field gradients, 2 runs (12 atoms): 21 s (300 k-points) and 32 s (576 k-points) on 16 vCPUs (AMD EPYC).", "r²SCAN+rVV10 single point (12 atoms, 300 k-points): 25 s on 16 vCPUs (AMD EPYC).", "Together these used 21 vCPU-minutes."]}}